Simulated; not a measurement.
{"subject": "A step of wet etching: the In–P bond of In(OH)₂(H₂O)–PH₂, attacked in water by water, with 2 further water molecules", "context": "The cluster is a free molecule that stands for one site of InP, with no lattice to hold it. A metal starts with at most four neighbours here, fewer than it has in many solids, and so may react far more easily than its film. Its levels include its uptake of water, which is taken to be fast, so they aren't like for like with a nonmetal's. It can take up only the case's own few waters, which it shares with any second metal, so it may still have too few. The etchant is met in rinses and every aqueous bath. Clusters and etchants are crossed systematically, so this needn't be a workable etch, and one step's rate isn't a film's etch rate.", "cluster_smiles": "[OH][In:1]([OH])(<-[OH2])[PH2:2]", "etchant_smiles": "[OH2:3]", "numbered_atoms": "1 is the centre, 2 leaves it, and 3 or an atom like it attacks. Protons on N, O, S and halogens are free to move, so the names are of the starting forms.", "total_charge": 0, "method": {"search": "A learned potential (OrbMol-v2), with a correction for the solvent that we fitted to DFT, searched at random for the complexes, intermediates and saddles, with protons passing directly or by way of the other molecules. It kept only paths on which the named etchant breaks the named bond, though a water may bind the centre too, and which leave the cluster's other bonds whole. So an attack by another of the molecules, on another bond or on a capping group may be faster. Most of that search ran on a quicker network that we taught to copy the potential, which then refined the lowest. A second search tried more of the waters on each metal, and other ways of sharing them and their protons, at the minima and saddles of the likelier paths, and a third did so again at those that then seemed to decide the barrier. DFT converged those that seemed clearly lower, and ωB97M-V chose among them. B3LYP-D4 binds each of a metal's ligands about 10 kJ/mol more weakly than ωB97M-V. That, and its liking for H₃O⁺, were then allowed for in choosing those forms, the paths and the side wells. All structures are closed shells, so no path by way of radicals, or of the solid's own electrons and holes, was searched.", "structures_and_vibrations": "B3LYP-D4 in PySCF, in a C-PCM continuum of water with SMD's radii (but at least 2 Å for metals), then converged the lowest candidates, followed each saddle downhill to both its ends by relaxations in short steps, and gave the vibrations, by differences of its forces. Its basis is def2-SVP on H to F, and def2-TZVP on heavier atoms without the main groups' f functions, with diffuse functions on N, chalcogens and halogens. Every structure, vibration and energy here is from DFT or beyond. ", "energies": "Final energies are single points by PySCF, in the def2-TZVPD basis with density fitting, in SMD's continuum of water at 25 °C, with SMD18's radii for Br and I and at least 2 Å for each metal. Elements past Kr have def2's scalar-relativistic core potentials, and there is no other relativity, no spin–orbit coupling and no counterpoise correction. The second continuum is C-PCM, with 1.2 times the van der Waals radii (1.32 Å for H, and at least 2.4 Å for metals) and no surface tensions. The values in a vacuum are on the same structures. There most ions with two or more negative charges don't bind their last electrons, which only the basis holds in. CCSD(T) is a composite estimate of its basis limit in a vacuum, with ωB97M-V's solvation energy added: Hartree–Fock in quadruple zeta, MP2's correlation extrapolated from triple and quadruple zeta (both by PySCF), and Psi4's DLPNO-CCSD(T) less its local MP2 in triple zeta, with its normal cut-offs, but for a tight one on pairs and looser ones on triples. The bases are jun-cc-pV(n+d)Z for H, B to F and Al to Cl, cc-pwCVnZ for the d block, and aug-cc-pwCVnZ less its highest diffuse shell for the heavier p block, with core potentials from Cu on. The d block's outer cores and the heavier p block's d shells are correlated, and other cores are frozen. On 14 small reactions of ours, the local approximation was 0.014 eV (0.6% of their mean size) from canonical CCSD(T) on average, and at most 0.04 eV (3%), and bound every complex a little too weakly.", "charges_and_bond_orders": "Charges, Wiberg's bond orders (both in intrinsic atomic orbitals) and frontier levels are ωB97M-V's in SMD. Atoms are numbered by their lines in that point's own structure, and angles are in degrees.", "free_energies": "A free energy adds to each method's energy the zero-point and thermal terms of a rigid rotor and harmonic oscillator, with Grimme's free-rotor entropy for soft modes, at 1 mol/L. Each state is the lowest arrangement that was found for it, with no symmetry number or entropy of conformers, so values are for one bond. Changes of conformer and of hydrogen bonds, the moves of protons away from an intermediate's centre or within the reactants' and products' complexes, and a metal's uptake of water are all taken to be fast.", "barriers_and_rates": "The barrier is the largest rise in free energy along the path, from the separate reactants, their complex, or any intermediate that is reached before that rise's top. B3LYP-D4, with estimated thermal terms, judges which minima off the path are so reached. But where such a minimum seemed deep enough to raise the barrier, and its way in lay within about 30 kJ/mol of that top, ωB97M-V at 25 °C settles it for all methods. Every method's barrier is along the path that is lowest by ωB97M-V, which needn't be its own lowest. Rates are Eyring's, with no tunnelling or recrossing. The continuum is that of pure water at 25 °C at every temperature, which is a rough stand-in for a hot or concentrated bath, and its own entropy is counted in the energy. Bringing molecules together costs a gas's entropy here, so a barrier from the separate reactants probably grows too fast with temperature, by roughly 15 kJ/mol in 100 K, and these rates give no reliable activation energy."}, "known_errors": "These calculations missed their check against measurements, in every method. On 31 measured rates of molecules in water, ωB97M-V's barriers are 13 kJ/mol (17%) off on average, which is over a hundredfold in rate. It orders 49 of 53 clearly different pairs of molecules' rates rightly, but its differences are about as far off as the measured ones are large. Against 19 etch rates of Si, Ge and their compounds, each taken as one site's barrier, it's 27 kJ/mol (30%) off, and orders only 16 of 21 clear pairs rightly, so it doesn't predict selectivities. Its 22 activation energies are 30 kJ/mol (51%) too low on average. No molecule tested an oxidation, fluoride's attack on Si, or any bond of Si or Ge but Si–O, and nothing tested HfO₂, ZrO₂, a low-k film or any III–V compound but AlN. For metals, ωB97M-V's barriers are 15 kJ/mol (29%) too low on average for eight exchanges on dissolved Al and Ga. Against nine etch rates of metals' oxides they are 44 (54%) too low, and order only 8 of 14 clear pairs rightly. In our own tests, three new searches in place of the one, with an earlier and less thorough way of following them up, moved 102 barriers by 4 kJ/mol (6%) on average, 13 of them by over 10, and by at most 26. Converging and vibrating the structures again in a triple-zeta basis on every atom moved 21 smaller cases' barriers by 1.2 kJ/mol (1.4%) on average, and by at most 4. The forces leave out the grid's response. Adding it, on a finer grid, moved 34 structures' free energies by 0.3 kJ/mol on average (0.4% of a typical barrier), and by at most 3.", "separate_reactants": {"about": "The zero of every level is the cluster alone at 1 mol/L, and the etchant together with its waters at 18.4 mol/L, which is pure water's 55.3 shared among such clusters, each in the continuum. Its metal has taken up no more water there, so the other levels include any that it then binds.", "cluster": {"centre": "In2", "centre's_charge": 1.38, "centre's_neighbours": [{"atoms": "In2–P5", "group": "PH₂, which leaves", "length_ang": 2.504, "bond_order": 0.9, "charge": -0.27}, {"atoms": "In2–O1", "group": "OH", "length_ang": 2.073, "bond_order": 0.56, "charge": -1.01, "hydrogen_bonds_accepted": 0, "angle_from_the_leaving_atom": 126}, {"atoms": "In2–O3", "group": "OH", "length_ang": 2.071, "bond_order": 0.56, "charge": -1.01, "hydrogen_bonds_accepted": 0, "angle_from_the_leaving_atom": 129}, {"atoms": "In2–O4", "group": "OH₂", "length_ang": 2.327, "bond_order": 0.24, "charge": -0.73, "hydrogen_bonds_accepted": 0, "angle_from_the_leaving_atom": 102}], "highest_filled_eV": -9.118, "lowest_empty_eV": 0.24}, "etchant_with_its_waters": {"molecules": "3 H₂O", "highest_filled_eV": -11.383}}, "mechanism": "hydrolysis, in which the metal's uptake of water isn't counted as a step of its own", "lowest_path_found": [{"point": "the reactants' complex", "molecules": "InH₆PO₃ + 3 H₂O", "free_energy_at_25_C_kJ_per_mol": {"ωB97M-V": 0.0, "PBE0-D3(BJ)": -10.7, "r²SCAN-D4": -12.7, "LC-ωPBE-D3(BJ)": -0.4, "CCSD(T)": 5.2, "ωB97M-V in C-PCM": -13.8}, "energy_without_thermal_terms_by_ωB97M-V_kJ_per_mol": -63.8, "centre": "In2", "centre's_charge": 1.38, "centre's_neighbours": [{"atoms": "In2–P5", "group": "PH₂, which leaves", "length_ang": 2.504, "bond_order": 0.93, "charge": -0.26}, {"atoms": "In2–O1", "group": "OH", "length_ang": 2.085, "bond_order": 0.52, "charge": -0.94, "hydrogen_bonds_accepted": 1, "angle_from_the_leaving_atom": 127}, {"atoms": "In2–O3", "group": "OH₂", "length_ang": 2.253, "bond_order": 0.3, "charge": -0.75, "hydrogen_bonds_accepted": 0, "angle_from_the_leaving_atom": 106}, {"atoms": "In2–O8", "group": "OH", "length_ang": 2.086, "bond_order": 0.52, "charge": -0.94, "hydrogen_bonds_accepted": 1, "angle_from_the_leaving_atom": 124}]}, {"point": "saddle 1", "what": "Between the two ends of its descents, H19 moves from O8 to P5.", "unstable_mode_per_cm": "1159i", "that_mode_mostly_changes": ["O8–H19", "P5–H19"], "free_energy_at_25_C_kJ_per_mol": {"ωB97M-V": 95.0, "PBE0-D3(BJ)": 72.6, "r²SCAN-D4": 66.6, "LC-ωPBE-D3(BJ)": 78.0, "CCSD(T)": 100.7, "ωB97M-V in C-PCM": 84.5}, "energy_without_thermal_terms_by_ωB97M-V_kJ_per_mol": 44.5, "centre": "In2", "centre's_charge": 1.45, "centre's_neighbours": [{"atoms": "In2–P5", "group": "PH₃, which leaves", "length_ang": 2.539, "bond_order": 0.69, "charge": -0.05}, {"atoms": "In2–O1", "group": "OH", "length_ang": 2.099, "bond_order": 0.49, "charge": -0.96, "hydrogen_bonds_accepted": 1, "angle_from_the_leaving_atom": 107}, {"atoms": "In2–O3", "group": "OH", "length_ang": 2.098, "bond_order": 0.5, "charge": -0.96, "hydrogen_bonds_accepted": 1, "angle_from_the_leaving_atom": 107}, {"atoms": "In2–O4", "group": "OH", "length_ang": 2.069, "bond_order": 0.59, "charge": -1.0, "hydrogen_bonds_accepted": 0, "angle_from_the_leaving_atom": 124}], "other_changing_bonds": [{"atoms": "P5–H19", "length_ang": 1.632, "bond_order": 0.61}, {"atoms": "O8–H19", "length_ang": 1.327, "bond_order": 0.32}], "other_imaginary_modes_counted_as_real_per_cm": ["28i"]}, {"point": "intermediate 1", "what": "an intermediate with the bond whole, and no new group other than water on the metal", "molecules": "InH₈PO₄ + 2 H₂O", "free_energy_at_25_C_kJ_per_mol": {"ωB97M-V": 34.8, "PBE0-D3(BJ)": 35.9, "r²SCAN-D4": 22.7, "LC-ωPBE-D3(BJ)": 27.0, "CCSD(T)": 37.9, "ωB97M-V in C-PCM": 21.6}, "energy_without_thermal_terms_by_ωB97M-V_kJ_per_mol": -21.5, "centre": "In2", "centre's_charge": 1.49, "centre's_neighbours": [{"atoms": "In2–P5", "group": "PH₃, which leaves", "length_ang": 2.772, "bond_order": 0.44, "charge": 0.2}, {"atoms": "In2–O1", "group": "OH", "length_ang": 2.093, "bond_order": 0.51, "charge": -0.95, "hydrogen_bonds_accepted": 1, "angle_from_the_leaving_atom": 93}, {"atoms": "In2–O3", "group": "OH", "length_ang": 2.072, "bond_order": 0.57, "charge": -1.01, "hydrogen_bonds_accepted": 0, "angle_from_the_leaving_atom": 87}, {"atoms": "In2–O4", "group": "OH", "length_ang": 2.089, "bond_order": 0.52, "charge": -0.95, "hydrogen_bonds_accepted": 1, "angle_from_the_leaving_atom": 93}, {"atoms": "In2–O8", "group": "OH₂", "length_ang": 2.308, "bond_order": 0.27, "charge": -0.76, "hydrogen_bonds_accepted": 0, "angle_from_the_leaving_atom": 178}]}, {"point": "saddle 2", "what": "Between the two ends of its descents, In2–P5 breaks.", "unstable_mode_per_cm": "50i", "that_mode_mostly_changes": ["In2–P5"], "free_energy_at_25_C_kJ_per_mol": {"ωB97M-V": 35.2, "PBE0-D3(BJ)": 48.7, "r²SCAN-D4": 29.9, "LC-ωPBE-D3(BJ)": 36.2, "CCSD(T)": 41.4, "ωB97M-V in C-PCM": 25.6}, "energy_without_thermal_terms_by_ωB97M-V_kJ_per_mol": -9.6, "centre": "In2", "centre's_charge": 1.53, "centre's_neighbours": [{"atoms": "In2–P5", "group": "PH₃, which leaves", "length_ang": 3.405, "bond_order": 0.16, "charge": 0.1}, {"atoms": "In2–O1", "group": "OH", "length_ang": 2.062, "bond_order": 0.56, "charge": -1.0, "hydrogen_bonds_accepted": 0, "angle_from_the_leaving_atom": 71}, {"atoms": "In2–O3", "group": "OH", "length_ang": 2.059, "bond_order": 0.57, "charge": -1.0, "hydrogen_bonds_accepted": 0, "angle_from_the_leaving_atom": 79}, {"atoms": "In2–O4", "group": "OH", "length_ang": 2.102, "bond_order": 0.49, "charge": -0.96, "hydrogen_bonds_accepted": 1, "angle_from_the_leaving_atom": 175}, {"atoms": "In2–O7", "group": "OH₂", "length_ang": 2.365, "bond_order": 0.23, "charge": -0.72, "hydrogen_bonds_accepted": 0, "angle_from_the_leaving_atom": 89}, {"atoms": "In2–O8", "group": "OH₂", "length_ang": 2.326, "bond_order": 0.25, "charge": -0.75, "hydrogen_bonds_accepted": 0, "angle_from_the_leaving_atom": 83}]}, {"point": "the products' complex", "molecules": "InH₇O₅ + H₃P + H₂O", "free_energy_at_25_C_kJ_per_mol": {"ωB97M-V": 28.2, "PBE0-D3(BJ)": 38.5, "r²SCAN-D4": 23.1, "LC-ωPBE-D3(BJ)": 26.9, "CCSD(T)": 31.0, "ωB97M-V in C-PCM": 22.7}, "energy_without_thermal_terms_by_ωB97M-V_kJ_per_mol": -16.6, "centre": "In2", "centre's_charge": 1.59, "centre's_neighbours": [{"atoms": "In2–P5", "group": "PH₃, which leaves", "length_ang": 4.298, "bond_order": 0, "charge": 0.07}, {"atoms": "In2–O1", "group": "OH", "length_ang": 2.062, "bond_order": 0.58, "charge": -1.01, "hydrogen_bonds_accepted": 0}, {"atoms": "In2–O3", "group": "OH₂", "length_ang": 2.318, "bond_order": 0.26, "charge": -0.74, "hydrogen_bonds_accepted": 0}, {"atoms": "In2–O4", "group": "OH", "length_ang": 2.086, "bond_order": 0.51, "charge": -0.95, "hydrogen_bonds_accepted": 1}, {"atoms": "In2–O7", "group": "OH", "length_ang": 2.065, "bond_order": 0.57, "charge": -1.01, "hydrogen_bonds_accepted": 0}, {"atoms": "In2–O8", "group": "OH₂", "length_ang": 2.34, "bond_order": 0.24, "charge": -0.72, "hydrogen_bonds_accepted": 0}]}], "barrier": {"at_25_C_kJ_per_mol": {"ωB97M-V": 95.0, "PBE0-D3(BJ)": 83.4, "r²SCAN-D4": 79.4, "LC-ωPBE-D3(BJ)": 78.4, "CCSD(T)": 100.7, "ωB97M-V in C-PCM": 98.3}, "range_over_the_methods_kJ_per_mol": 22.3, "that_range_as_percent_of_ωB97M-V's_barrier": 23, "by_ωB97M-V_it_runs": "from the reactants' complex to saddle 1", "its_parts_by_ωB97M-V_kJ_per_mol": {"energy_in_a_vacuum": 129.1, "the_continuum": -20.8, "zero_point_energy": -15.0, "thermal_enthalpy": -1.5, "minus_T_times_entropy": 3.3}, "the_same_rise_by_the_structures'_B3LYP-D4_kJ_per_mol": 85.9}, "rates": [{"celsius": 25, "barrier_by_ωB97M-V_kJ_per_mol": 95.0, "log10_of_the_rate_per_second_in_pure_water": {"ωB97M-V": -3.9, "PBE0-D3(BJ)": -1.8, "r²SCAN-D4": -1.1, "LC-ωPBE-D3(BJ)": -0.9, "CCSD(T)": -4.8, "ωB97M-V in C-PCM": -4.4}}, {"celsius": 80, "barrier_by_ωB97M-V_kJ_per_mol": 105.8, "log10_of_the_rate_per_second_in_pure_water": {"ωB97M-V": -2.8, "PBE0-D3(BJ)": 0.5, "r²SCAN-D4": 1.1, "LC-ωPBE-D3(BJ)": -0.3, "CCSD(T)": -3.6, "ωB97M-V in C-PCM": -1.7}}, {"celsius": 160, "barrier_by_ωB97M-V_kJ_per_mol": 121.7, "log10_of_the_rate_per_second_in_pure_water": {"ωB97M-V": -1.7, "PBE0-D3(BJ)": 1.0, "r²SCAN-D4": 1.7, "LC-ωPBE-D3(BJ)": 0.3, "CCSD(T)": -2.4, "ωB97M-V in C-PCM": -0.5}}], "net_reaction": {"about": "That bond's reaction with the neutral reagent, between separate molecules in the continuum with no explicit water, each at 1 mol/L but for water, which is pure. Against eight measured equilibria, ωB97M-V's net reactions are 28 kJ/mol (109%) too favourable for the four in which HF replaces a borate's OH, and 6 (47%) off on average for the rest.", "smiles": "O + [OH][In]([OH])(<-[OH2])[PH2] >> P + [OH][In]([OH])([OH])<-[OH2]", "free_energy_at_25_C_kJ_per_mol": {"ωB97M-V": 22.1, "PBE0-D3(BJ)": 33.1, "r²SCAN-D4": 24.9, "LC-ωPBE-D3(BJ)": 20.2, "CCSD(T)": 21.9, "ωB97M-V in C-PCM": 24.3}, "energy_without_thermal_terms_by_ωB97M-V_kJ_per_mol": 41.6}, "starts_in_the_search": 11341, "series": ["In(OH)₂(H₂O) bound to an element of group V, in which what changes is the group that leaves", "M(OH)₂(H₂O)–PH₂, in which what changes is the element M", "In(OH)₂(H₂O)–PH₂ with each etchant"], "structures_ang": {"the separate cluster": ["O -0.096 2.036 -0.997", "In -0.152 0.070 -0.342", "O -2.199 -0.235 -0.430", "O -0.206 0.541 1.936", "P 1.709 -1.598 -0.503", "H 0.818 2.290 -1.194", "H -2.398 -1.174 -0.298", "H -0.864 1.218 2.169", "H 0.638 0.872 2.288", "H 0.824 -2.685 -0.745", "H 1.926 -1.335 -1.884"], "the reactants' complex": ["O -0.282 1.499 1.230", "In -0.448 -0.575 1.363", "O 1.527 -0.976 0.355", "O 1.593 0.239 -1.949", "P -0.462 -1.963 3.447", "O -0.845 -0.706 -2.741", "O 1.019 2.638 -0.774", "O -1.723 -0.896 -0.256", "H 0.020 1.865 2.075", "H 1.595 -0.540 -0.562", "H 0.733 -0.063 -2.338", "H 1.712 -1.921 0.227", "H -1.849 -1.741 3.675", "H -0.050 -0.876 4.267", "H -1.217 -0.778 -1.810", "H -1.410 -0.062 -3.194", "H 0.381 3.188 -1.252", "H 0.505 2.241 -0.007", "H 1.409 1.156 -1.623", "H -2.207 -1.728 -0.134"], "saddle 1": ["O -1.781 -0.540 -1.342", "In -0.330 -1.622 -0.280", "O 1.338 -1.068 -1.427", "O -0.690 -3.645 -0.517", "P -0.088 -0.491 1.981", "O -1.789 2.002 -0.595", "O 2.248 1.319 -0.725", "O 0.374 2.214 0.948", "H -2.658 -0.934 -1.221", "H 2.032 -1.743 -1.367", "H -0.692 -4.076 0.351", "H 1.942 0.394 -0.982", "H 0.929 -1.104 2.736", "H -1.228 -0.727 2.772", "H -0.436 2.228 0.353", "H -1.806 1.042 -0.902", "H -1.780 2.533 -1.405", "H 3.112 1.197 -0.304", "H 0.179 1.071 1.593", "H 1.125 1.949 0.335"], "intermediate 1": ["O 0.153 -0.868 1.519", "In -0.266 -0.336 -0.462", "O 0.368 -1.492 -2.060", "O -1.223 1.494 -0.779", "P -2.635 -1.773 -0.524", "O 2.716 -0.286 1.803", "O 0.618 3.303 -0.203", "O 1.727 0.830 -0.481", "H -0.208 -1.745 1.722", "H 1.263 -1.222 -2.315", "H -2.108 1.491 -0.385", "H 3.277 -1.059 1.638", "H -2.582 -3.140 -0.185", "H -3.319 -1.846 -1.755", "H 1.776 -0.634 1.804", "H 1.513 1.785 -0.319", "H -0.191 2.733 -0.360", "H 0.553 3.595 0.719", "H 2.251 0.520 0.303", "H -3.683 -1.349 0.318"], "saddle 2": ["O 0.100 -0.802 1.768", "In -0.447 -0.109 -0.096", "O -0.112 -0.024 -2.125", "O -2.188 1.059 0.051", "P 2.540 -1.727 -0.340", "O -1.133 3.448 0.451", "O -1.564 -2.164 -0.446", "O 0.920 1.734 0.287", "H -0.018 -1.763 1.803", "H 0.751 -0.422 -2.313", "H -2.722 0.779 0.810", "H -1.280 4.004 -0.329", "H 3.415 -1.124 0.599", "H 3.560 -2.153 -1.229", "H -1.657 2.605 0.286", "H 0.299 2.512 0.371", "H -2.206 -2.393 0.247", "H -2.070 -2.170 -1.276", "H 1.383 1.671 1.137", "H 2.429 -2.962 0.347"], "the products' complex": ["O 0.257 0.675 -3.049", "In 0.347 0.117 -1.067", "O 0.474 -2.085 -1.782", "O -1.433 -0.325 -0.074", "P 0.252 1.750 2.908", "O -1.484 -2.961 -0.183", "O 2.103 -0.020 0.012", "O 0.170 2.344 -0.373", "H 0.123 1.633 -3.105", "H 0.278 -2.175 -2.729", "H -1.590 -1.971 -0.044", "H -1.442 0.105 0.795", "H 1.515 1.492 3.498", "H -0.313 0.487 3.215", "H -0.243 -2.585 -1.301", "H -2.305 -3.254 -0.605", "H 2.473 -0.909 -0.094", "H -0.297 2.432 4.022", "H 0.189 2.361 0.612", "H 0.925 2.889 -0.654"]}, "run_times": ["search by a learned potential (OrbMol-v2) plus a model of solvation, 6 runs (9 to 20 atoms): 74 to 920 s each on 16 vCPUs (AMD EPYC).", "convergence of saddles, with the descents to their ends, by B3LYP-D4 in C-PCM water, in PySCF, 3 runs (20 atoms): 293 to 381 s each on 8 vCPUs (AMD EPYC).", "relaxation of the lowest candidates by B3LYP-D4 in C-PCM water, in PySCF, 4 runs (20 atoms): 164 to 389 s each on 8 vCPUs (AMD EPYC, Intel Xeon).", "vibrations by B3LYP-D4 in C-PCM water, in PySCF, 5 runs (20 atoms): 278 to 577 s each on 16 vCPUs (AMD EPYC, Intel Xeon).", "def2-TZVPD single points in PySCF, in four functionals in SMD water, and in ωB97M-V also in C-PCM and a vacuum, 12 runs (3 to 20 atoms): 18 to 575 s each on 4 vCPUs (AMD EPYC).", "relaxation of the lowest candidates by B3LYP-D4 in C-PCM water, in PySCF, 5 runs (3 to 11 atoms): 14 to 154 s each on 4 vCPUs (AMD EPYC, Intel Xeon).", "vibrations by B3LYP-D4 in C-PCM water, in PySCF, 5 runs (3 to 11 atoms): 7 to 196 s each on 4 vCPUs (AMD EPYC, Intel Xeon).", "search by a learned potential (OrbMol-v2) plus a model of solvation, 3 runs (3 to 10 atoms): 10 to 211 s each on 4 vCPUs (AMD EPYC)."]}